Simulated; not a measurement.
{"formula": "SrAg3In", "space_group": "Imma", "property": "relaxed structure and formation energy", "method": {"name": "r²SCAN", "program": "dft", "known_error": "On alloys and other crystals with few anions or none in our tests, it missed measured formation enthalpies by 0.05 eV per atom and volumes by 1.5% on average. Its competing phases and elements may have used any of our builds. Put on one zero, their energies agreed within 0.13 meV per atom in nine of ten, but about one magnetic run in fifty ended in another state."}, "notes": ["A learned potential took the relaxation's first steps, and DFT finished it. No distortion of lower symmetry was looked for, except any that an order of spins or orbitals brings, so the crystal may be unstable against one.", "The hull is built from a list of measured and predicted phases of these elements, in the same method. Most of those were relaxed by a learned potential and then loosely by DFT, which in a few left the potential's cell as it was.", "In our tests the cohesive energies of 22 transition metals missed by 0.4 eV per atom on average, and a compound carries its elements' errors in proportion.", "The states at the Fermi level are averaged over about 0.1 eV.", "A label such as Ag1 counts that element's sites, in the structure's order.", "The formation energy is relative to fcc Sr (ferromagnetic in r²SCAN, unlike the real metal; the moments lower that metal by about 8 meV per Sr atom), fcc Ag and tetragonal In.", "Our list of phases has no other structure of this formula, so none was compared."], "structure": {"cell": {"a": 6.328, "b": 12.522, "c": 6.122}, "sites": [["Sr", "4a", 0, 0, 0], ["Ag", "4c", 0.25, 0.25, 0.25], ["Ag", "8h", 0, 0.108, 0.4979], ["In", "4d", 0.25, 0.25, 0.75]], "relaxed_in": "r²SCAN", "before_relaxation": {"source": "a calculated one from the Alexandria database", "space_group": "Imma", "cell": {"a": 6.424, "b": 12.841, "c": 6.072}, "sites": [["Sr", "4a", 0, 0, 0], ["Ag", "4c", 0.25, 0.25, 0.25], ["Ag", "8h", 0, 0.1067, 0.4993], ["In", "4d", 0.25, 0.25, 0.75]]}}, "values": {"formation_energy_eV_per_atom": -0.209, "energy_above_hull_meV_per_atom": 86, "cohesive_energy_eV_per_atom": 2.77, "band_gap_eV": 0.0, "states_at_fermi_level_per_eV_per_atom": 0.54, "unenhanced_sommerfeld_coefficient_mJ_per_K2_per_mol_of_atoms": 1.27, "density_g_per_cm3": 7.2, "volume_Å3_per_atom": 24.26, "magnetic_order": "none", "dimensions_of_bonding": 3, "is_polar": false, "nearest_neighbours_Å": {"Ag–Ag": 2.71, "Ag–In": 2.84, "Sr–Ag": 3.33}, "neighbours": {"Sr": "12 Ag at 3.33 to 3.83 Å and 4 In at 3.83 Å", "Ag1": "6 Ag (4 at 2.82 and 2 at 3.16 Å), 2 In at 3.06 Å and 4 Sr at 3.83 Å", "Ag2": "3 Ag (1 at 2.71 and 2 at 2.82 Å), 2 In at 2.84 Å and 4 Sr (1 at 3.33, 1 at 3.36 and 2 at 3.44 Å)", "In": "6 Ag (4 at 2.84 and 2 at 3.06 Å), 2 In at 3.16 Å and 4 Sr at 3.83 Å"}, "lowest_mixture_of_other_formulas": [{"formula": "SrAg5", "space_group": "P6/mmm", "share_of_atoms": 0.6, "formation_energy_eV_per_atom": -0.181, "structure_is_from": "the Materials Project"}, {"formula": "SrIn2", "space_group": "P6_3/mmc", "share_of_atoms": 0.3, "formation_energy_eV_per_atom": -0.621, "structure_is_from": "the Materials Project"}, {"formula": "Ag", "share_of_atoms": 0.1}], "energy_above_that_mixture_meV_per_atom": 86}, "notes_on_the_results": {"notes": ["No lower state came from starting with parallel spins."]}, "run_times": {"relaxation_and_ground_state": ["The learned potential PET-MAD, first guess at the structure, which DFT may not use (10 atoms): 12 s on 4 vCPUs (Intel Xeon).", "r²SCAN single point, 5 runs (10 atoms): from 11 s (128 k-points, light settings) to 39 s (360 k-points) on 4 vCPUs (Intel Xeon), summing to 2.1 min.", "r²SCAN relaxation, 2 runs (10 atoms, 5 steps): 13 s (147 k-points) and 20 s (360 k-points) on 16 vCPUs (Intel Xeon).", "r²SCAN single point with band energies (10 atoms, 200 k-points, bands at 169 k-points): 23 s on 16 vCPUs (Intel Xeon).", "Together these used 24 vCPU-minutes."]}}